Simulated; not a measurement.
{"formula": "Cs3NaTc2O8", "space_group": "C2/m", "property": "Bader charges", "method": {"name": "r²SCAN, with Bader's analysis of the density", "program": "our DFT code", "known_error": "In our tests on over 100 crystals, our DFT code's and VASP's mean charges of an element differed by 0.01 e in the median, and by about 0.3 e at most, in perchlorates, where our DFT code's match a calculation with all the electrons."}, "notes": ["Sites are numbered by element in the order of the structure's list, and are given only where an element's atoms differ by 0.05 e or more.", "A Bader charge is not an oxidation state: in a salt it's usually smaller, and in an alloy it also counts how the atoms share the space.", "Our own script averages the atoms' charges, and gives any maximum of the density on a bond between two like atoms of a non-metal or metalloid to those atoms.", "The remaining notes are on the crystal's structure and ground state.", "r²SCAN can choose the wrong magnetic order, or give one to a crystal that really has none."], "caution": "The crystal's structure or ground state is in some doubt; see the notes after the results.", "values": {"mean_charges_e": {"Cs": 0.88, "Na": 0.91, "Tc": 2.32, "O": -1.02}, "charges_of_unlike_sites_e": {"O1": -1.04, "O2": -0.98, "O3": -1.04}, "mean_basin_volumes_Å3": {"Cs": 34.1, "Na": 9.3, "Tc": 12.1, "O": 18.4}}, "structure": {"cell": {"a": 10.917, "b": 6.284, "c": 8.249, "beta": 91.29}, "sites": [["Cs", "2a", 0, 0, 0], ["Cs", "4i", 0.3369, 0, 0.6675], ["Na", "2c", 0, 0, 0.5], ["Tc", "4i", 0.332, 0, 0.2334], ["O", "4i", 0.1833, 0, 0.3162], ["O", "4i", 0.3434, 0, 0.0227], ["O", "8j", 0.0961, 0.2646, 0.6912]], "relaxed_in": "r²SCAN", "starting_structure": "a calculated one from the Alexandria database"}, "ground_state": {"method": "r²SCAN", "program": "our DFT code", "energy_above_hull_meV_per_atom": 14, "magnetic_order": "antiferromagnetic"}, "notes_on_the_results": {"notes": ["The remaining notes are on the crystal's structure and ground state.", "The crystal's relaxation began in space group P-3m1 with 14 atoms in the primitive cell, and didn't keep that symmetry.", "Without a U, the gap in r²SCAN of a compound with moments on an open d shell can be several times too narrow."]}, "run_times": {"this_property": ["Our DFT code, r²SCAN single point with Bader charges (14 atoms, 144 k-points, spin-polarised): 44 s on 16 vCPUs (Intel Xeon)."]}}